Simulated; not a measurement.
{"formula": "Rb3TaS4", "space_group": "Pnma", "property": "lattice thermal conductivity", "of": {"temperature_K": 300}, "method": {"name": "the phonons' Boltzmann equation with three-phonon, four-phonon and isotope scattering, and wave-like tunnelling between branches, on forces from r²SCAN+rVV10", "program": "The DFT code, phono3py 4.13 and FourPhonon 1.3, with our own scripts for the force constants", "known_error": "In our test of r²SCAN near 300 K on 7 crystals with such strongly damped phonons, it was typically a factor of 1.4 from the measured value, and mostly too low."}, "notes": ["The crystal is taken as perfectly ordered, and any mixing of its elements on one kind of site, as in a solid solution, would usually lower the conductivity, and greatly if their masses differ widely.", "The conductivity is a mean over directions, for the perfect lattice as it is at 0 K, whether or not that survives to this temperature.", "The force constants were fitted to the forces in 46 randomly displaced supercells, with Born charges found by perturbation theory with r²SCAN.", "The strongest bonds set the cubic forces' share, which says little of a loosely held atom.", "The carriers' medians are weighted by the heat that each mode carries, and that of the free path needn't be the product of the other two. These medians follow whichever modes still carry the heat, so more scattering can raise them.", "Branches are counted from the lowest at each wavevector.", "The phonons' mesh has 125 wavevectors, and a listed mode's share of the heat is that of all its equivalent wavevectors together. The modes nearest Γ also stand for the longer waves that the mesh misses, so their shares, and those of the lowest frequencies, depend on the mesh. The four-phonon rates are sampled at random, so the lifetime and share of a mode that is scattered mostly that way can be far off.", "Tunnelling between branches is in the conductivity, and is left out of the shares of the heat and of the medians.", "An element's sites are numbered in the order in which the structure lists them.", "Wavevectors q are in the reciprocal axes of the conventional cell.", "The values leave out spin–orbit coupling.", "The remaining notes are on the crystal's structure and ground state.", "The gap in r²SCAN+rVV10 is typically 20 to 30% too narrow, by our tests."], "caution": "Some of these results are doubtful; see the notes after them.", "values": {"conductivity_W_per_m_K": 0.33, "conductivity_by_axis_W_per_m_K": {"a": 0.34, "b": 0.35, "c": 0.3}, "isotopically_pure_conductivity_W_per_m_K": 0.33, "conductivity_in_100_nm_grains_W_per_m_K": 0.31, "conductivity_by_axis_within_one_100_nm_grain_W_per_m_K": {"a": 0.31, "b": 0.34, "c": 0.27}, "frequency_below_which_heat_is_carried_in_100_nm_grains_cm-1": {"50%": 30, "90%": 83}, "percent_of_heat_by_the_lowest_three_branches_in_100_nm_grains": 49, "lattice_thermal_diffusivity_mm2_per_s": 0.27, "isochoric_heat_capacity_MJ_per_m3_K": 1.23, "heat_carriers": {"median_free_path_nm": 3.3, "median_speed_km_per_s": 1.3, "median_lifetime_ps": 2.7, "percent_of_heat_capacity_that_carries_half_the_heat": 1.0}, "frequency_below_which_heat_is_carried_cm-1": {"50%": 25, "90%": 80}, "percent_of_heat_by_frequency_cm-1": {"0 to 20": 33, "20 to 30": 23, "30 to 40": 11, "40 to 50": 9, "50 to 60": 7, "60 to 70": 3, "70 to 80": 3, "80 to 90": 3, "90 to 100": 2, "over 100": 5}, "percent_of_heat_by_branch": {"1": 9, "2": 26, "3": 20, "4": 4, "5": 3, "6": 2, "7 to 96": 37}, "modes_that_carry_the_most_heat": [{"branch": 2, "at": "q = (1/5, 0, 0)", "equivalent_wavevectors": 2, "frequency_cm-1": 11, "speed_km_per_s": 1.6, "lifetime_ps": 38, "percent_of_heat": 7.4}, {"branch": 2, "at": "q = (0, 0, 1/5)", "equivalent_wavevectors": 2, "frequency_cm-1": 11, "speed_km_per_s": 1.5, "lifetime_ps": 38, "percent_of_heat": 6.8}, {"branch": 3, "at": "q = (0, 0, 1/5)", "equivalent_wavevectors": 2, "frequency_cm-1": 20, "speed_km_per_s": 2.7, "lifetime_ps": 8.9, "percent_of_heat": 5.1}, {"branch": 3, "at": "q = (1/5, 0, 0)", "equivalent_wavevectors": 2, "frequency_cm-1": 22, "speed_km_per_s": 3.0, "lifetime_ps": 5.8, "percent_of_heat": 3.9}, {"branch": 3, "at": "q = (0, 1/5, 0)", "equivalent_wavevectors": 2, "frequency_cm-1": 16, "speed_km_per_s": 2.6, "lifetime_ps": 9.0, "percent_of_heat": 3.8}, {"branch": 2, "at": "q = (1/5, 0, 1/5)", "equivalent_wavevectors": 4, "frequency_cm-1": 17, "speed_km_per_s": 1.7, "lifetime_ps": 6.9, "percent_of_heat": 2.5}, {"branch": 2, "at": "q = (0, 1/5, 1/5)", "equivalent_wavevectors": 4, "frequency_cm-1": 14, "speed_km_per_s": 1.5, "lifetime_ps": 5.7, "percent_of_heat": 1.5}, {"branch": 1, "at": "q = (0, 1/5, 1/5)", "equivalent_wavevectors": 4, "frequency_cm-1": 14, "speed_km_per_s": 1.4, "lifetime_ps": 5.8, "percent_of_heat": 1.4}], "heat_capacity_weighted_anharmonic_linewidth_percent_of_frequency": 6.9, "cubic_forces_at_classical_thermal_displacements_percent_of_harmonic": 20, "four_phonon_percent_of_heat_carrying_phonons_scattering": 25, "tunnelling_percent_of_conductivity": 49}, "structure": {"cell": {"a": 9.559, "b": 10.975, "c": 9.601}, "sites": [["Rb", "4c", 0.1422, 0.25, 0.0853], ["Rb", "8d", 0.0509, 0.5419, 0.29], ["Ta", "4c", 0.2179, 0.25, 0.5159], ["S", "4c", -0.0015, 0.25, 0.4226], ["S", "4c", 0.1999, 0.25, 0.7516], ["S", "8d", 0.1672, 0.5786, 0.9494]], "relaxed_in": "r²SCAN+rVV10", "starting_structure": "a calculated one from the Materials Project"}, "ground_state": {"method": "r²SCAN+rVV10", "program": "dft", "energy_above_hull_meV_per_atom": 0, "magnetic_order": "none"}, "notes_on_the_results": {"notes": ["The conductivity would be 27% higher without four-phonon scattering, and unchanged in the relaxation-time approximation.", "Our own correction for the longest sound waves, which phono3py's mesh samples poorly, gives 9% of the conductivity.", "The grains' walls are taken to scatter every phonon. The conductivity in grains includes 0.16 W/(m K) of tunnelling, which was calculated again with the walls' scattering added to the modes' widths. The values by axis within one grain include tunnelling.", "Tunnelling isn't calculated again for the mean values without four-phonon scattering and with one isotope of each element, but is held at 0.16 W/(m K).", "By the fitted force constants, the lowest optical mode at Γ is 24 cm⁻¹, moving the atoms mostly along b, with 72% of its kinetic energy on Rb (58% on Rb1 and 14% on Rb2), 14% on Ta and 14% on S (13% on S3); and the lowest mode of the waves that double the cell, at q = (1/2, 0, 1/2), is 19 cm⁻¹, moving the atoms mostly along b, with 59% of its kinetic energy on Rb (40% on Rb1 and 19% on Rb2), 21% on S (17% on S3) and 20% on Ta. Under 40 cm⁻¹ the fit can be off by tens of cm⁻¹, and can hide a weak instability. A mode can be low because its atoms are heavy, so these shares needn't show which atom is held most loosely.", "At 300 K its phonons are strongly damped. Heat then also shifts their frequencies, which is left out, and can change the value by a third or more.", "A separate calculation of its harmonic spectrum, by frozen waves, found no imaginary mode at its own wavevectors."]}, "run_times": {"this_property": ["Drawing of randomly displaced supercells: 2 s on 4 vCPUs (AMD EPYC).", "r²SCAN+rVV10 single point, 50 runs: from 17 s (128 atoms, 2 k-points) to 1.9 min (160 atoms, 2×2×2 k-mesh) on 16 vCPUs, summing to 32 min.", "r²SCAN DFPT permittivity and Born charges with their ground state (32 atoms, 3×3×3 k-mesh, further k-points of its own for the field's response): 38 s on 16 vCPUs (AMD EPYC).", "phono3py and FourPhonon, phonon Boltzmann transport with three-phonon scattering and randomly sampled four-phonon processes, after a fit of force constants to given forces (32 atoms, 125 three-phonon q-points): 5.5 min on 16 vCPUs (AMD EPYC).", "Together these used 10 vCPU-hours."]}}